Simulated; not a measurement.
{"formula": "SrHfO3", "space_group": "I4/mcm", "property": "electronic permittivity and Born charges", "method": {"name": "HSE06 perturbation theory, with the ions held, on the structure from r²SCAN", "program": "dft", "known_error": "In our tests of HSE06 on 19 crystals without moments, the electronic permittivity was typically 2% from the measured one, and at worst 35% too low."}, "notes": ["The indices and the reflectance, at normal incidence, hold well below the gap and above the vibrations, and the polarisability is by Clausius and Mossotti's relation. A single permittivity is a mean over directions, and the single index and the reflectance follow from the mean electronic permittivity. The principal indices are listed lowest first, and the birefringence is their spread.", "Tensors have x along a and y in the plane of a and b, and a Born tensor is that of the atom at its site's listed position, with a row for each direction of the field. An element's sites are numbered in the structure's order.", "The values leave out spin–orbit coupling.", "The remaining notes are on the crystal's structure and ground state.", "A real form can lie above another if it is made at high pressure or temperature. DFT can also misrank two forms, as r²SCAN puts rutile above anatase, and hcp Co above bcc.", "The gap in r²SCAN is typically 20 to 30% too narrow, by our tests.", "With spin–orbit coupling a gap in r²SCAN is usually too narrow, so it needn't be nearer the real one than the gap without."], "caution": "Some of these results are doubtful; see the notes after them.", "values": {"electronic_permittivity": 3.88, "refractive_index": 1.97, "principal_refractive_indices": [1.962, 1.962, 1.987], "birefringence": 0.025, "reflectance_below_the_gap": 0.107, "electronic_polarisability_Å3_per_formula_unit": 8.0, "electronic_permittivity_tensor": [[3.85, 0, 0], [0, 3.85, 0], [0, 0, 3.95]], "born_charges_e": [{"site": "Sr", "mean": 2.51, "tensor": [[2.43, 0, 0], [0, 2.43, 0], [0, 0, 2.69]]}, {"site": "Hf", "mean": 5.52, "tensor": [[5.5, -0.33, 0], [0.33, 5.5, 0], [0, 0, 5.56]]}, {"site": "O1", "mean": -2.67, "tensor": [[-1.81, 0, 0], [0, -1.81, 0], [0, 0, -4.41]]}, {"site": "O2", "mean": -2.68, "tensor": [[-3.06, 1.21, 0], [1.21, -3.06, 0], [0, 0, -1.92]]}]}, "structure": {"cell": {"a": 5.743, "c": 8.294}, "sites": [["Sr", "4b", 0, 0.5, 0.25], ["Hf", "4c", 0, 0, 0], ["O", "4a", 0, 0, 0.25], ["O", "8h", 0.1959, 0.6959, 0]], "relaxed_in": "r²SCAN", "starting_structure": "a calculated one from the Materials Project"}, "ground_state": {"method": "r²SCAN", "program": "dft", "energy_above_hull_meV_per_atom": 7, "magnetic_order": "none"}, "notes_on_the_results": {"notes": ["The structure's stability wasn't tested in HSE06. In r²SCAN a vibration at Γ is imaginary, at 75i cm⁻¹.", "The remaining notes are on the crystal's structure and ground state.", "The crystal lies 7 meV per atom above another structure of this formula, one from the Materials Project in space group Pnma."]}, "run_times": {"this_property": ["HSE06 single point (10 atoms, 16 k-points): 12 s on 16 vCPUs (AMD EPYC).", "HSE06 DFPT permittivity and Born charges with their ground state, 2 runs (10 atoms): 1.9 min (16 k-points) and 2.0 min (75 k-points) on 16 vCPUs (AMD EPYC).", "Together these used 66 vCPU-minutes."]}}